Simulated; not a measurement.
{"formula": "Zr2CoPdCu2In2", "space_group": "P-4m2", "property": "electric field gradients and quadrupole couplings", "method": {"name": "r²SCAN", "program": "our DFT code", "known_error": "In our tests on 74 crystals, none a known magnet or with a U, 83 quadrupole couplings lay typically 10% from the measured ones, but small ones can be far off, and in four salts with nearly degenerate d orbitals Fe's Mössbauer splittings were mostly 1.6 to 3 times too large."}, "notes": ["The gradients are for atoms at rest. Vzz is the tensor's principal value of largest size. A coupling is the size of eQVzz/h, for the isotope's tabulated quadrupole moment Q (Stone, IAEA, INDC(NDS)-0833, 2021). A site's number counts its element's sites in the structure's order.", "Spin–orbit coupling is left out, which can move the gradients at and beside In. In our tests it moved some heavy elements' by next to nothing, and Bi's in Bi₂Se₃ by over half.", "The gradient at Pd is what is left of large parts that cancel. In our repeats of gradients over 0.3 × 10²¹ V/m² that passed our other checks, our DFT code's and VASP's sizes differed by over a quarter at 3 of 36 sites of Pd and 12 of 55 of Pt.", "The remaining notes are on the crystal's structure and ground state.", "r²SCAN puts the magnetic metals Cr, Fe and Co too low in energy beside many of their compounds, so one that has been made can seem unstable, most of all where that element is among its competing phases.", "r²SCAN can give a metal moments that are too large, or that the real one lacks, and can choose the wrong order."], "caution": "Some of these results are doubtful; see the notes after them.", "structure": {"cell": {"a": 4.533, "c": 6.467}, "sites": [["Zr", "2g", 0, 0.5, 0.2425], ["Co", "1a", 0, 0, 0], ["Pd", "1c", 0.5, 0.5, 0.5], ["Cu", "1b", 0.5, 0.5, 0], ["Cu", "1d", 0, 0, 0.5], ["In", "2g", 0, 0.5, 0.7559]], "relaxed_in": "r²SCAN", "starting_structure": "a calculated one from the Open Quantum Materials Database"}, "values": {"sites": {"Zr": {"Vzz_1e21_V_per_m2": 0.37, "asymmetry": 0.91, "isotope": "91Zr", "quadrupole_coupling_size_MHz": 1.58, "highest_NQR_line_MHz": 0.424}, "Co": {"Vzz_1e21_V_per_m2": 0.27, "asymmetry": 0.49, "isotope": "59Co", "quadrupole_coupling_size_MHz": 2.76, "highest_NQR_line_MHz": 0.576}, "Pd": {"Vzz_1e21_V_per_m2": -0.72, "asymmetry": 0.79, "isotope": "105Pd", "quadrupole_coupling_size_MHz": 11.5, "highest_NQR_line_MHz": 3.15}, "Cu1": {"Vzz_1e21_V_per_m2": 0.92, "asymmetry": 0.19, "Vzz_axis": "along c", "isotope": "63Cu", "quadrupole_coupling_size_MHz": 4.88, "highest_NQR_line_MHz": 2.46}, "Cu2": {"Vzz_1e21_V_per_m2": -0.91, "asymmetry": 0.03, "Vzz_axis": "along c", "isotope": "63Cu", "quadrupole_coupling_size_MHz": 4.86, "highest_NQR_line_MHz": 2.43}, "In": {"Vzz_1e21_V_per_m2": -1.06, "asymmetry": 0.15, "isotope": "115In", "quadrupole_coupling_size_MHz": 19.7, "highest_NQR_line_MHz": 3.28}}}, "ground_state": {"method": "r²SCAN", "program": "our DFT code", "energy_above_hull_meV_per_atom": 9, "magnetic_order": "antiferromagnetic"}, "notes_on_the_results": {"notes": ["At Cu2, a coarser mesh of k-points changes the gradient by 5%.", "By Löwdin's projections, Cu1's d orbitals hold 9.70 electrons, and dxy + dx²−y² − (dxz + dyz)/2 − dz² is 0.00, with z along the axis of Vzz; Cu2's d orbitals hold 9.72 electrons, and dxy + dx²−y² − (dxz + dyz)/2 − dz² is 0.00, with z along the axis of Vzz. These counts move charge from anions to cations, so they compare only between sites with like neighbours, and to about 0.03 electron. A positive imbalance makes Vzz more positive, but uneven p orbitals, which aren't counted, often outweigh it.", "At Zr, Co, Pd and In, a coarser mesh of k-points may change the gradient by up to a quarter, or by 0.04 × 10²¹ V/m² where it is small.", "The gradients are those of the magnetic state, whose order, uneven filling of the orbitals or slight distortion can give a site a gradient or an asymmetry that the structure's symmetry forbids. Where it makes a site's atoms differ, the largest is given. Vzz runs from −0.31 to +0.37 at Zr and from −1.06 to −0.65 at In. An NQR line leaves out the hyperfine field of that order, which would split it.", "Where the asymmetry is near 1, Vzz's sign and axis say little."]}, "run_times": {"this_property": ["Our DFT code, r²SCAN single point with electric field gradients, 2 runs (16 atoms, spin-polarised): 37 s (336 k-points) and 1.9 min (686 k-points) on 16 vCPUs (AMD EPYC).", "Our DFT code, r²SCAN single point (16 atoms, 336 k-points, spin-polarised): 70 s on 16 vCPUs (AMD EPYC).", "Together these used 59 vCPU-minutes."]}}